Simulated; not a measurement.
{"formula": "Li2Mg[B6O7(OH)6]2·2H2O", "space_group": "P-1", "property": "relaxed structure and formation energy", "method": {"name": "r²SCAN+rVV10", "program": "dft", "known_error": "On layered crystals in our tests, it missed measured formation enthalpies by 0.08 eV per atom and volumes by 1.9% on average. Its competing phases and elements may have used any of our builds. Put on one zero, their energies agreed within 0.13 meV per atom in nine of ten, but about one magnetic run in fifty ended in another state."}, "notes": ["A learned potential took the relaxation's first steps, and DFT finished it. No distortion of lower symmetry was looked for, except any that an order of spins or orbitals brings, so the crystal may be unstable against one.", "The hull is built from a list of measured and predicted phases of these elements, in the same method. Most of those were relaxed by a learned potential and then loosely by DFT, which in a few left the potential's cell as it was.", "The formation energy leaves out zero-point energy, which matters with so much hydrogen.", "A label such as H1 counts that element's sites, in the structure's order.", "Our list of phases has no other structure of this formula, so none was compared.", "The gap in r²SCAN+rVV10 is typically 20 to 30% too narrow, by our tests."], "values": {"formation_energy_eV_per_atom": -2.025, "energy_above_hull_meV_per_atom": 0, "cohesive_energy_eV_per_atom": 5.38, "band_gap_eV": 6.6, "gap_is_direct": false, "least_direct_gap_eV": 6.65, "density_g_per_cm3": 2.08, "volume_Å3_per_atom": 8.54, "magnetic_order": "none", "dimensions_of_bonding": 2, "is_polar": false, "nearest_neighbours_Å": {"H–O": 0.97, "B–O": 1.36, "Li–O": 1.89, "Mg–O": 2.0}, "neighbours": {"Li": "4 O (1 at 1.89 and 3 at 2.01 Å) [LiO₄, with angles of 91 to 133°]", "Mg": "6 O (2 at 2.00, 2 at 2.07 and 2 at 2.22 Å) [MgO₆ octahedron, uneven bonds, angles 85 to 95°]", "H1, H5, H6, H7 and H8": "1 O at 0.97 to 0.98 Å, facing 1 O at 1.75 to 1.85 Å (O–H···O 158 to 178°)", "H2 and H4": "1 O at 0.97 Å, facing 1 O at 2.03 to 2.24 Å (O–H···O 145 to 158°)", "H3": "1 O at 0.98 Å, facing 1 O at 1.72 Å (O–H···O 168°)", "B1, B4 and B6": "3 O at 1.36 to 1.38 Å", "B2, B3 and B5": "4 O at 1.43 to 1.52 Å", "O1, O5, O8, O9, O11 and O13": "2 B at 1.36 to 1.46 Å (120 to 124° apart)", "O2 and O12": "1 H at 0.97 to 0.98 Å, 1 B at 1.37 to 1.38 Å and 1 Li at 2.01 Å", "O3": "1 H at 0.98 Å, 1 B at 1.49 Å, 1 Li at 2.01 Å and 1 Mg at 2.22 Å", "O4": "3 B (1 at 1.50 and 2 at 1.52 Å)", "O6 and O7": "1 H at 0.97 Å, 1 B at 1.47 to 1.48 Å and 1 Mg at 2.00 to 2.07 Å", "O10": "1 H at 0.98 Å and 1 B at 1.37 Å", "O14": "2 H at 0.97 and 0.98 Å (104° apart) and 1 Li at 1.89 Å"}, "shortest_distances_of_other_pairs_Å": {"Li–Mg": 3.53}, "lowest_mixture_of_other_formulas": [{"formula": "LiB5O7(OH)2", "space_group": "P2_1/c", "share_of_atoms": 0.377, "formation_energy_eV_per_atom": -2.348, "structure_is_from": "the Materials Project"}, {"formula": "H3BO3", "space_group": "P3_2", "share_of_atoms": 0.274, "formation_energy_eV_per_atom": -1.633, "structure_is_from": "the Materials Project"}, {"formula": "MgB2O(OH)6", "space_group": "P4_2/n", "share_of_atoms": 0.271, "formation_energy_eV_per_atom": -1.852, "structure_is_from": "the Materials Project"}, {"formula": "Li3B5O8(OH)2", "space_group": "P4_32_12", "share_of_atoms": 0.078, "formation_energy_eV_per_atom": -2.396, "structure_is_from": "the Materials Project"}], "energy_above_that_mixture_meV_per_atom": -4}, "structure": {"cell": {"a": 6.881, "b": 9.044, "c": 9.25, "alpha": 70.53, "beta": 87.92, "gamma": 68.82}, "sites": [["Li", "2i", 0.2627, 0.7404, 0.7867], ["Mg", "1a", 0, 0, 0], ["H", "2i", 0.0667, 0.0259, 0.2689], ["H", "2i", 0.1015, 0.2674, 0.1705], ["H", "2i", 0.3025, 0.0474, 0.4324], ["H", "2i", 0.3397, 0.7643, 0.1585], ["H", "2i", 0.3456, 0.0281, 0.0567], ["H", "2i", 0.3588, 0.3806, 0.1638], ["H", "2i", 0.4138, 0.3445, 0.0132], ["H", "2i", 0.4964, 0.56, 0.6138], ["B", "2i", 0.0444, 0.502, 0.8255], ["B", "2i", 0.1094, 0.1133, 0.6531], ["B", "2i", 0.1379, 0.6524, 0.255], ["B", "2i", 0.2223, 0.6894, 0.4946], ["B", "2i", 0.2534, 0.2143, 0.8424], ["B", "2i", 0.4874, 0.0558, 0.6899], ["O", "2i", 0.0338, 0.8144, 0.4821], ["O", "2i", 0.0374, 0.6454, 0.8516], ["O", "2i", 0.0642, 0.9736, 0.7706], ["O", "2i", 0.0852, 0.2468, 0.7245], ["O", "2i", 0.1335, 0.5065, 0.2248], ["O", "2i", 0.2095, 0.7616, 0.125], ["O", "2i", 0.2184, 0.1009, 0.9879], ["O", "2i", 0.2355, 0.3747, 0.8526], ["O", "2i", 0.272, 0.6022, 0.3935], ["O", "2i", 0.3099, 0.0193, 0.3377], ["O", "2i", 0.3232, 0.0536, 0.6144], ["O", "2i", 0.3646, 0.6512, 0.6142], ["O", "2i", 0.4595, 0.1333, 0.7981], ["O", "2i", 0.4705, 0.3112, 0.119]], "relaxed_in": "r²SCAN+rVV10", "before_relaxation": {"source": "a calculated one from the Materials Project", "space_group": "P-1", "cell": {"a": 6.993, "b": 9.272, "c": 9.589, "alpha": 72.15, "beta": 88.94, "gamma": 68.35}, "sites": [["Li", "2i", 0.2585, 0.7349, 0.7752], ["Mg", "1a", 0, 0, 0], ["H", "2i", 0.0689, 0.028, 0.2695], ["H", "2i", 0.0998, 0.2776, 0.1861], ["H", "2i", 0.3112, 0.0494, 0.4288], ["H", "2i", 0.3392, 0.7737, 0.1603], ["H", "2i", 0.3433, 0.0306, 0.0578], ["H", "2i", 0.3556, 0.399, 0.16], ["H", "2i", 0.4256, 0.3495, 0.0202], ["H", "2i", 0.4894, 0.5541, 0.6096], ["B", "2i", 0.0478, 0.4888, 0.8262], ["B", "2i", 0.1076, 0.104, 0.658], ["B", "2i", 0.1374, 0.6651, 0.2482], ["B", "2i", 0.2214, 0.6949, 0.4854], ["B", "2i", 0.2529, 0.2036, 0.8474], ["B", "2i", 0.4827, 0.0472, 0.6955], ["O", "2i", 0.0381, 0.823, 0.472], ["O", "2i", 0.0398, 0.6372, 0.8371], ["O", "2i", 0.0659, 0.9666, 0.7674], ["O", "2i", 0.0845, 0.2343, 0.7321], ["O", "2i", 0.1315, 0.5237, 0.2143], ["O", "2i", 0.2091, 0.7712, 0.1268], ["O", "2i", 0.218, 0.0965, 0.9865], ["O", "2i", 0.2371, 0.3616, 0.8578], ["O", "2i", 0.272, 0.6121, 0.3837], ["O", "2i", 0.3164, 0.0267, 0.3339], ["O", "2i", 0.3192, 0.0478, 0.6185], ["O", "2i", 0.3591, 0.6472, 0.6076], ["O", "2i", 0.4579, 0.1197, 0.8046], ["O", "2i", 0.4737, 0.3271, 0.1229]]}}, "notes_on_the_results": {"notes": ["Through its 4 O, Li shares corners with 1 Mg and 3 B. Through its 6 O, Mg shares corners with 2 Li and 6 B. Through its 3 to 4 O, each B shares corners with 0 to 1 Li, 0 to 1 Mg and 2 to 4 B (B–O–B 116 to 124°).", "The strongest bonds, judged by their lengths, form layers, and the shortest contact between those is H–O at 1.72 Å. Between atoms other than H it is O–O at 2.69 Å.", "The formation energy is relative to bcc Li, hcp Mg, H₂ molecules, α-rhombohedral B and O₂ molecules.", "The relaxed crystal is itself among the listed phases, one from the Materials Project, and the Materials Project or the COD lists a sample in its space group.", "No moments survive from a start with parallel spins.", "The band gap is indirect, from a point near k = (0.33, 0, 0.38) to Γ. The least direct gap lies at Γ. Here k is in the reciprocal axes of the conventional cell."]}, "run_times": {"relaxation_and_ground_state": ["The learned potential PET-MAD, first guess at the structure, which DFT may not use (59 atoms): 1.8 min on 4 vCPUs (AMD EPYC).", "r²SCAN+rVV10 single point (59 atoms, 24 k-points, spin-polarised): 20 s on 16 vCPUs (AMD EPYC).", "r²SCAN+rVV10 relaxation, 2 runs (59 atoms): 27 s (80 k-points, 2 steps) and 31 s (24 k-points, 11 steps) on 16 vCPUs (AMD EPYC).", "r²SCAN+rVV10 single point with band energies, 2 runs (59 atoms, 24 k-points): 15 s (bands at 22 k-points) and 31 s (bands at 107 k-points) on 16 vCPUs (AMD EPYC).", "Together these used 40 vCPU-minutes."]}}